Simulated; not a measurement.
{"formula": "Co2RuAl3", "space_group": "P4/mmm", "property": "Bader charges", "method": {"name": "r²SCAN, with Bader's analysis of the density", "program": "our DFT code", "known_error": "In our tests on over 100 crystals, our DFT code's and VASP's mean charges of an element differed by 0.01 e in the median, and by about 0.3 e at most, in perchlorates, where our DFT code's match a calculation with all the electrons."}, "notes": ["Sites are numbered by element in the order of the structure's list, and are given only where an element's atoms differ by 0.05 e or more.", "A Bader charge is not an oxidation state: in a salt it's usually smaller, and in an alloy it also counts how the atoms share the space.", "Our own script averages the atoms' charges, and gives any maximum of the density on a bond between two like atoms of a non-metal or metalloid to those atoms.", "Electrons between the atoms, as in an electride, count as an atom's unless the density has a maximum there.", "The remaining notes are on the crystal's structure and ground state.", "r²SCAN puts the magnetic metals Cr, Fe and Co too low in energy beside many of their compounds, so one that has been made can seem unstable, most of all where that element is among its competing phases."], "caution": "The crystal's structure or ground state is in some doubt; see the notes after the results.", "values": {"mean_charges_e": {"Co": -1.84, "Ru": -2.32, "Al": 2.0}, "charges_of_unlike_sites_e": {"Al1": 1.94, "Al2": 2.03}, "mean_basin_volumes_Å3": {"Co": 17.7, "Ru": 21.6, "Al": 5.1}}, "structure": {"cell": {"a": 2.901, "c": 8.615}, "sites": [["Co", "2g", 0, 0, 0.3399], ["Ru", "1a", 0, 0, 0], ["Al", "1d", 0.5, 0.5, 0.5], ["Al", "2h", 0.5, 0.5, 0.1745]], "relaxed_in": "r²SCAN", "starting_structure": "a calculated one from the Alexandria database"}, "ground_state": {"method": "r²SCAN", "program": "our DFT code", "energy_above_hull_meV_per_atom": 20, "magnetic_order": "antiferromagnetic"}, "notes_on_the_results": {"notes": ["The remaining notes are on the crystal's structure and ground state.", "DFT often gives a metal weak moments that the real one lacks, so this one's may not be real.", "In its magnetic order, a distortion strains the crystal by up to 0.8%, which is averaged out in the structure that is given."]}, "run_times": {"this_property": ["Our DFT code, r²SCAN single point with Bader charges, 2 runs (12 atoms, 576 k-points, spin-polarised): 39 to 76 s each on 16 vCPUs (AMD EPYC)."]}}